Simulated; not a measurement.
{"series": "The resistance of the (40-41) twin boundary in WC type conductors", "what_changes": "the conductor, and with it any crystal structure and the boundary's lowest form, such as which element lies on its plane", "about": "These values are gathered from the members' own records, and the series may have further members that aren't given here. A pair of members is compared in the methods that have both. The methods disagree on it if two put it in opposite orders, each by more than any stated margin, and it's otherwise too close to tell if one is within that margin. Signs are counted likewise. A percentage is null where the mean size is within the margin. Agreement between methods doesn't show that they're right.", "quantities": [{"quantity": "the specific resistance at 300 K, in fΩ m²", "methods_and_checks": [{"for": ["MoP (WC type)", "TaN (WC type)"], "about": "Landauer transmission from plane-wave DFT, in r²SCAN, PBEsol and LAK (the meta-GGA of Lebeda, Aschebrock and Kümmel), across one flat, ordered boundary that r²SCAN relaxed from potentials' proposals. The resistance leaves out the perfect crystals' ballistic one. We found no usable measurement of the resistance of a boundary or fault in such a compound. On elemental metals' clean boundaries this method missed its lab check, as in earlier studies, since real polycrystals resisted up to several times as much."}, {"for": ["WC (WC type)"], "about": "Landauer transmission from plane-wave DFT, in r²SCAN, PBEsol, LAK (the meta-GGA of Lebeda, Aschebrock and Kümmel) and PBEsol+SOC (with spin–orbit coupling), across one flat, ordered boundary that r²SCAN relaxed from potentials' proposals. The resistance leaves out the perfect crystals' ballistic one. We found no usable measurement of the resistance of a boundary or fault in such a compound. On elemental metals' clean boundaries this method missed its lab check, as in earlier studies, since real polycrystals resisted up to several times as much."}], "members": [{"member": "MoP (WC type)", "note": "In the transmission's longer slab r²SCAN leaves a force of 0.12 eV/Å on a relaxed atom.", "r²SCAN": 3.51, "PBEsol": 3.2, "LAK": 3.83}, {"member": "TaN (WC type)", "note": "Few or none of the search's random starts led straight to this form, so a lower one may well exist. In r²SCAN, PBEsol and LAK: a crystal has few channels. In the transmission's longer slab r²SCAN leaves a force of 0.10 eV/Å on a relaxed atom.", "r²SCAN": 67.1, "PBEsol": 65.1, "LAK": 97.8}, {"member": "WC (WC type)", "note": "Few or none of the search's random starts led straight to this form, so a lower one may well exist.", "r²SCAN": 11.3, "PBEsol": 8.31, "LAK": 15.3, "PBEsol+SOC": 9.17}], "agreement": {"margin": 0.02, "all methods": {"on_each_member's_sign": {"agree": 3, "disagree": 0}, "on_each_pair's_order": {"agree": 3, "disagree": 0}}, "PBEsol against r²SCAN": {"on_each_member's_sign": {"agree": 3, "disagree": 0}, "on_each_pair's_order": {"agree": 3, "disagree": 0}, "mean_difference": -1.77, "mean_absolute_difference_as_percent_of_the_mean_size": 6.5, "mean_absolute_difference_in_changes_between_members_as_percent_of_their_mean_size": 4.2}, "LAK against r²SCAN": {"on_each_member's_sign": {"agree": 3, "disagree": 0}, "on_each_pair's_order": {"agree": 3, "disagree": 0}, "mean_difference": 11.7, "mean_absolute_difference_as_percent_of_the_mean_size": 42.8, "mean_absolute_difference_in_changes_between_members_as_percent_of_their_mean_size": 47.8}}}]}